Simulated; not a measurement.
{"formula": "Ni4Pd5Cu", "space_group": "P4/mmm", "property": "electric field gradients and quadrupole couplings", "method": {"name": "r²SCAN", "program": "our DFT code", "known_error": "In our tests on 74 crystals, none a known magnet or with a U, 83 quadrupole couplings lay typically 10% from the measured ones, but small ones can be far off, and in four salts with nearly degenerate d orbitals Fe's Mössbauer splittings were mostly 1.6 to 3 times too large."}, "notes": ["The gradients are for atoms at rest. Vzz is the tensor's principal value of largest size. A coupling is the size of eQVzz/h, for the isotope's tabulated quadrupole moment Q (Stone, IAEA, INDC(NDS)-0833, 2021). A site's number counts its element's sites in the structure's order.", "The gradients are those of the magnetic state, whose order, uneven filling of the orbitals or slight distortion can give a site a gradient or an asymmetry that the structure's symmetry forbids. Where it makes a site's atoms differ, the largest is given. An NQR line leaves out the hyperfine field of that order, which would split it.", "The remaining notes are on the crystal's structure and ground state.", "r²SCAN can give a metal moments that are too large, or that the real one lacks, and can choose the wrong order."], "caution": "Some of these results are doubtful; see the notes after them.", "values": {"sites": {"Ni1": {"Vzz_1e21_V_per_m2": 0.7, "asymmetry": 0.0, "isotope": "61Ni", "quadrupole_coupling_size_MHz": 2.75, "highest_NQR_line_MHz": 1.38}, "Ni2": {"Vzz_1e21_V_per_m2": 4.29, "asymmetry": 0.0, "isotope": "61Ni", "quadrupole_coupling_size_MHz": 16.8, "highest_NQR_line_MHz": 8.4}, "Pd1": {"Vzz_1e21_V_per_m2": 2.3, "asymmetry": 0.0, "isotope": "105Pd", "quadrupole_coupling_size_MHz": 36.7, "highest_NQR_line_MHz": 11.0}, "Pd2": {"Vzz_1e21_V_per_m2": 1.55, "asymmetry": 0.0, "isotope": "105Pd", "quadrupole_coupling_size_MHz": 24.7, "highest_NQR_line_MHz": 7.41}, "Pd3": {"Vzz_1e21_V_per_m2": 1.88, "asymmetry": 0.0, "isotope": "105Pd", "quadrupole_coupling_size_MHz": 30.1, "highest_NQR_line_MHz": 9.02}, "Cu": {"Vzz_1e21_V_per_m2": -0.79, "asymmetry": 0.0, "Vzz_axis": "along c", "isotope": "63Cu", "quadrupole_coupling_size_MHz": 4.18, "highest_NQR_line_MHz": 2.09}}}, "structure": {"cell": {"a": 2.705, "c": 17.765}, "sites": [["Ni", "2g", 0, 0, 0.0995], ["Ni", "2g", 0, 0, 0.2993], ["Pd", "1c", 0.5, 0.5, 0], ["Pd", "2h", 0.5, 0.5, 0.1997], ["Pd", "2h", 0.5, 0.5, 0.398], ["Cu", "1b", 0, 0, 0.5]], "relaxed_in": "r²SCAN", "starting_structure": "a calculated one from the Alexandria database"}, "ground_state": {"method": "r²SCAN", "program": "our DFT code", "energy_above_hull_meV_per_atom": 45, "magnetic_order": "ferromagnetic", "kind_of_order_is_decided_in_this_method": false}, "notes_on_the_results": {"notes": ["By Löwdin's projections, Cu's d orbitals hold 9.77 electrons, and dxy + dx²−y² − (dxz + dyz)/2 − dz² is +0.01, with z along the axis of Vzz. These counts move charge from anions to cations, so they compare only between sites with like neighbours, and to about 0.03 electron. A positive imbalance makes Vzz more positive, but uneven p orbitals, which aren't counted, often outweigh it.", "The gradient at Pd1, Pd2 and Pd3 is what is left of large parts that cancel. In our repeats of gradients over 0.3 × 10²¹ V/m² that passed our other checks, our DFT code's and VASP's sizes differed by over a quarter at 3 of 36 sites of Pd and 12 of 55 of Pt.", "The gradient at Ni1 and Ni2 is less sure than the known error says. In our repeats of gradients over 0.3 × 10²¹ V/m² that passed our other checks, our DFT code's and VASP's sizes differed by over a quarter at 17 of 48 sites of Ni and 12 of 44 of Ir, against 4% of all others.", "At Ni1, Ni2, Pd1, Pd2 and Pd3, a coarser mesh of k-points may change the gradient by up to a quarter, or by 0.04 × 10²¹ V/m² where it is small.", "The remaining notes are on the crystal's structure and ground state.", "The crystal's relaxation moved far from the starting structure.", "The magnetic order is undecided, since the lowest states are too close to rank with confidence."]}, "run_times": {"this_property": ["Our DFT code, r²SCAN single point with electric field gradients, 2 runs (10 atoms, spin-polarised): 63 s (1,444 k-points) and 2.1 min (3,072 k-points) on 16 vCPUs (Intel Xeon).", "Our DFT code, r²SCAN single point (10 atoms, 676 k-points, spin-polarised): 3.0 min on 4 vCPUs (Intel Xeon).", "Together these used 62 vCPU-minutes."]}}